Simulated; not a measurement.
{"formula": "KTlBr2", "space_group": "P4/mmm", "property": "spin–orbit splittings at the band edges", "method": {"name": "r²SCAN with spin–orbit coupling", "program": "dft", "known_error": "In our tests on 11 semiconductors with no atom heavier than tellurium, r²SCAN's split-off energies were typically 5% under the measured ones (in Carrier and Wei, arXiv:cond-mat/0403409), while its gaps are usually too narrow, and its spin splittings have had only one test against measurement (Sakano et al., arXiv:1205.3005)."}, "notes": ["The bands, and so the gap, were made self-consistent with spin–orbit coupling, with no atom moved.", "The crystal has an inversion, which with time reversal keeps every level twofold, so no band's spins are split.", "The remaining notes are on the crystal's structure and ground state.", "Without spin–orbit coupling, the gap in r²SCAN+rVV10 of a halide of Tl or Pb is typically about 10% too narrow.", "With spin–orbit coupling a gap in r²SCAN+rVV10 is usually too narrow, so it needn't be nearer the real one than the gap without."], "structure": {"cell": {"a": 4.649, "c": 6.568}, "sites": [["K", "1a", 0, 0, 0], ["Tl", "1d", 0.5, 0.5, 0.5], ["Br", "1b", 0, 0, 0.5], ["Br", "1c", 0.5, 0.5, 0]], "relaxed_in": "r²SCAN+rVV10", "starting_structure": "a calculated one from the Open Quantum Materials Database"}, "values": {"r²SCAN_gap_without_the_coupling_eV": 2.73, "r²SCAN_gap_with_the_coupling_eV": 2.33, "valence_top_at": "R", "conduction_bottom_at": "R", "valence_spin_splitting_meV": 0, "valence_spin_splitting_coefficient_α_eV_Å": 0, "conduction_spin_splitting_meV": 0, "conduction_spin_splitting_coefficient_α_eV_Å": 0}, "ground_state": {"method": "r²SCAN+rVV10", "program": "dft", "energy_above_hull_meV_per_atom": 14, "magnetic_order": "none"}, "notes_on_the_results": {"notes": ["Without the coupling, the conduction edge at R has three levels within 1.72 eV. With it, the second pair of levels there lies 1.00 eV higher than the first, and the third 2.16 eV higher. The closest fit to one threefold level has a split-off energy of 1.07 eV. That doesn't count as a value, since levels so far apart may be unrelated, and fit by chance.", "Without the coupling, the valence edge isn't a threefold level that lies clear of the other bands, so it gets no split-off energy."]}, "run_times": {"this_property": ["r²SCAN single point, 2 runs (4 atoms): 4 s (64 k-points) and 5 s (256 k-points) on 4 vCPUs (AMD EPYC).", "r²SCAN single point with band energies, 3 runs (4 atoms, 64 k-points): from 3 s (bands at 7 k-points) to 6 s (bands at 66 k-points) on 4 vCPUs (AMD EPYC), summing to 14 s.", "r²SCAN+SOC single point with band energies (4 atoms, 64 k-points, with a search for the band edges over many further k-points): 5 s on 16 vCPUs (AMD EPYC).", "Together these used 2.9 vCPU-minutes."]}}